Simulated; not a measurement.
{"formula": "Cm6TeO12", "space_group": "R-3", "property": "electric field gradients and quadrupole couplings", "method": {"name": "r²SCAN", "program": "dft", "known_error": "In our tests on 74 crystals, none a known magnet or with a U, 83 quadrupole couplings lay typically 10% from the measured ones, but small ones can be far off, and in four salts with nearly degenerate d orbitals Fe's Mössbauer splittings were mostly 1.6 to 3 times too large."}, "notes": ["The gradients are for atoms at rest. Vzz is the tensor's principal value of largest size. A coupling is the size of eQVzz/h, for the isotope's tabulated quadrupole moment Q (Stone, IAEA, INDC(NDS)-0833, 2021). A site's number counts its element's sites in the structure's order.", "Spin–orbit coupling is left out, which can move the gradients at and beside Cm and Te. In our tests it moved some heavy elements' by next to nothing, and Bi's in Bi₂Se₃ by over half.", "The gradients are those of the magnetic state, whose order, uneven filling of the orbitals or slight distortion can give a site a gradient or an asymmetry that the structure's symmetry forbids. Where it makes a site's atoms differ, the largest is given. An NQR line leaves out the hyperfine field of that order, which would split it.", "The remaining notes are on the crystal's structure and ground state.", "Nearly all the compounds of Cm from which the hull is built are copies of like elements' compounds, so a missing competing phase is likelier than usual.", "The gap in r²SCAN is typically 20 to 30% too narrow, by our tests.", "With spin–orbit coupling a gap in r²SCAN is usually too narrow, so it needn't be nearer the real one than the gap without.", "r²SCAN can choose the wrong magnetic order, or give one to a crystal that really has none."], "caution": "Some of these results are doubtful; see the notes after them.", "structure": {"cell": {"a": 10.102, "c": 9.637}, "sites": [["Cm", "18f", 0.0456, 0.2554, 0.6456], ["Te", "3a", 0, 0, 0], ["O", "18f", 0.0364, 0.225, 0.4029], ["O", "18f", 0.0404, 0.1801, 0.8909]], "relaxed_in": "r²SCAN", "starting_structure": "a guess, made by putting other elements into another crystal's structure, with its cell estimated from like compounds, by learned potentials and a fit to DFT's volumes"}, "values": {"sites": {"Cm": {"Vzz_1e21_V_per_m2": null}, "Te": {"Vzz_1e21_V_per_m2": 2.89, "asymmetry": 0.02}, "O1": {"Vzz_1e21_V_per_m2": 1.95, "asymmetry": 0.89, "isotope": "17O", "quadrupole_coupling_size_MHz": 1.21, "highest_NQR_line_MHz": 0.325}, "O2": {"Vzz_1e21_V_per_m2": 10.8, "asymmetry": 0.08, "Vzz_axis": "towards a neighbouring Te", "isotope": "17O", "quadrupole_coupling_size_MHz": 6.68, "highest_NQR_line_MHz": 2.0}}}, "ground_state": {"method": "r²SCAN", "program": "dft", "energy_above_hull_meV_per_atom": 0, "magnetic_order": "antiferromagnetic"}, "notes_on_the_results": {"notes": ["In 10²¹ V/m², Vzz comes out as −49.0 (asymmetry 0.40) at Cm. That isn't given as a value, since the f shell may be partly filled, and this calculation can't be relied on for which of its orbitals are filled.", "By Löwdin's projections, O1's p orbital along the axis of Vzz holds 1.63 electrons, and the two across it 1.65 each on average; O2's p orbital along the axis of Vzz holds 1.49 electrons, and the two across it 1.76 each on average. These counts move charge from anions to cations, so they compare only between sites with like neighbours, and to about 0.03 electron. In our tests such counts followed large changes of a gradient, but not always those of about 10%.", "Where the asymmetry is near 1, Vzz's sign and axis say little.", "The remaining notes are on the crystal's structure and ground state.", "The ground state's band edges weren't searched for again with spin–orbit coupling, so its gap with that may be too wide."]}, "run_times": {"this_property": ["r²SCAN single point with electric field gradients (38 atoms, 72 k-points, spin-polarised): 3.9 min on 16 vCPUs (Intel Xeon).", "r²SCAN single point (38 atoms, 72 k-points, spin-polarised): 4.0 min on 16 vCPUs (Intel Xeon).", "Together these used 2.1 vCPU-hours."]}}